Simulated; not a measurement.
{"formula": "ZnMnFe4O8", "space_group": "F-43m", "property": "phonon spectrum", "method": {"name": "harmonic phonons by finite displacements in r²SCAN+U", "program": "The DFT code for the forces and phonopy 4.13 for the interpolation, with our own scripts for the force constants and sums", "known_error": "In our tests of r²SCAN on magnetic insulators, mostly with a U, the highest optical frequency at Γ, without any longitudinal shift, was typically 1% from the measured one and at worst 35% (17 crystals), and the entropy, which lacks the spins' part, up to 22% too low (4)."}, "notes": ["The force constants are from frozen waves at 3 distinct wavevectors, on a superlattice that is at least 12 Å across.", "The LO–TO splitting is from Born charges and ε∞ found by perturbation theory with PBEsol+U, on the crystal as relaxed in PBEsol+U, with a U of 3.5 eV on Fe and 3.9 eV on Mn, so the longitudinal modes and the highest frequency are less sure than the rest.", "The sums over the modes are given whether or not the crystal survives to each temperature, and leave out anharmonicity, thermal expansion and the spins' part.", "The forces are those of its calculated ferrimagnetic order at 0 K.", "An instability between the calculated wavevectors could be missed, as could a weak one to a uniform strain.", "The Debye temperature is that of a Debye spectrum with the same mean frequency, and can lie far from the usual one, which rests on the sound waves.", "The dispersion's lines are in the reciprocal axes of the conventional cell, and run from Γ up to the wave that doubles the primitive cell. A point with * is interpolated, which is least sure for the lowest branches, and can make a real mode imaginary. At ζ = 0 the longitudinal modes have their shift for that direction.", "The remaining notes are on the crystal's structure and ground state.", "In our tests on oxides, the gap in r²SCAN with a U missed measured ones by 0.5 eV on average, and was about as often too wide as too narrow.", "r²SCAN+U can choose the wrong magnetic order, or give one to a crystal that really has none."], "structure": {"cell": {"a": 8.492}, "sites": [["Zn", "4a", 0, 0, 0], ["Mn", "4c", 0.25, 0.25, 0.25], ["Fe", "16e", 0.6247, 0.6247, 0.6247], ["O", "16e", 0.3862, 0.3862, 0.3862], ["O", "16e", 0.8652, 0.8652, 0.8652]], "relaxed_in": "r²SCAN+U (U = 1.7 eV on Mn and 2.5 eV on Fe)", "starting_structure": "a calculated one from the Materials Project"}, "values": {"has_imaginary_modes": false, "highest_frequency_cm-1": 648, "optical_frequencies_at_gamma_cm-1": [127, 127, 127, 171, 171, 171, 188, 188, 188, 216, 216, 312, 312, 312, 325, 325, 325, 351, 351, 356, 356, 356, 361, 361, 361, 418, 454, 454, 454, 474, 474, 527, 527, 527, 569, 569, 569, 626, 648], "frequencies_at_zone_boundary_cm-1": {"L": [90, 90, 122, 123, 123, 161, 164, 164, 198, 200, 200, 240, 244, 244, 274, 308, 308, 329, 329, 334, 334, 341, 348, 370, 370, 382, 393, 393, 447, 447, 466, 478, 478, 519, 522, 522, 555, 555, 584, 595, 627, 642], "X": [114, 114, 122, 122, 163, 169, 169, 179, 181, 185, 228, 237, 245, 245, 275, 275, 327, 333, 333, 333, 334, 335, 365, 365, 373, 373, 413, 418, 428, 435, 501, 501, 508, 515, 515, 516, 543, 543, 570, 592, 614, 635]}, "dispersion_cm-1": {"(ζ, 0, 0)": {"ζ = 0": [0, 0, 0, 127, 127, 127, 171, 171, 171, 188, 188, 188, 216, 216, 312, 312, 325, 325, 325, 345, 351, 351, 356, 356, 361, 361, 361, 418, 454, 454, 454, 470, 474, 474, 527, 527, 568, 569, 569, 599, 626, 648], "ζ = 1/2*": [77, 77, 129, 129, 132, 146, 158, 175, 175, 187, 200, 200, 205, 248, 307, 307, 327, 331, 336, 337, 337, 350, 350, 367, 367, 374, 386, 392, 447, 463, 469, 469, 486, 487, 523, 523, 562, 562, 579, 591, 622, 643], "ζ = 1": [114, 114, 122, 122, 163, 169, 169, 179, 181, 185, 228, 237, 245, 245, 275, 275, 327, 333, 333, 333, 334, 335, 365, 365, 373, 373, 413, 418, 428, 435, 501, 501, 508, 515, 515, 516, 543, 543, 570, 592, 614, 635]}, "(ζ, ζ, 0)": {"ζ = 0": [0, 0, 0, 127, 127, 127, 171, 171, 171, 188, 188, 188, 216, 216, 312, 312, 325, 325, 325, 345, 351, 351, 356, 356, 361, 361, 361, 418, 454, 454, 454, 470, 474, 474, 527, 527, 568, 569, 569, 599, 626, 648], "ζ = 1/2*": [83, 109, 129, 135, 136, 155, 164, 172, 180, 187, 202, 217, 233, 258, 294, 302, 313, 327, 335, 336, 342, 347, 357, 359, 364, 374, 394, 401, 442, 448, 466, 485, 487, 509, 517, 527, 555, 556, 578, 599, 619, 640], "ζ = 1": [114, 114, 122, 122, 163, 169, 169, 179, 181, 185, 228, 237, 245, 245, 275, 275, 327, 333, 333, 333, 334, 335, 365, 365, 373, 373, 413, 418, 428, 435, 501, 501, 508, 515, 515, 516, 543, 543, 570, 592, 614, 635]}, "(ζ, ζ, ζ)": {"ζ = 0": [0, 0, 0, 127, 127, 127, 171, 171, 171, 188, 188, 188, 216, 216, 312, 312, 325, 325, 325, 345, 351, 351, 356, 356, 361, 361, 361, 418, 454, 454, 454, 470, 474, 474, 527, 527, 568, 569, 569, 599, 626, 648], "ζ = 1/4*": [57, 57, 125, 125, 134, 134, 168, 168, 175, 185, 185, 199, 232, 232, 311, 311, 324, 332, 332, 332, 343, 343, 354, 354, 356, 381, 381, 398, 453, 453, 459, 474, 474, 493, 523, 523, 564, 564, 578, 599, 625, 645], "ζ = 1/2": [90, 90, 122, 123, 123, 161, 164, 164, 198, 200, 200, 240, 244, 244, 274, 308, 308, 329, 329, 334, 334, 341, 348, 370, 370, 382, 393, 393, 447, 447, 466, 478, 478, 519, 522, 522, 555, 555, 584, 595, 627, 642]}}, "density_of_states": {"bin_width_cm-1": 40, "percent_of_modes": [0, 1, 3, 10, 11, 5, 5, 5, 16, 9, 4, 6, 8, 7, 6, 4, 1]}, "mean_frequency_cm-1": 348, "mean_frequency_by_element_cm-1": {"Zn": 181, "Mn": 215, "Fe": 246, "O": 437}, "debye_temperature_of_the_mean_frequency_K": 668, "widest_gap_cm-1": 13, "branch_groups": [{"branches": 36, "range_cm-1": [0, 536], "kinetic_energy_percent": {"O": 51, "Fe": 33}}, {"branches": 3, "range_cm-1": [542, 584], "kinetic_energy_percent": {"O": 94}}, {"branches": 1, "range_cm-1": [591, 600], "kinetic_energy_percent": {"O": 87, "Fe": 11}}, {"branches": 1, "range_cm-1": [613, 627], "kinetic_energy_percent": {"O": 95}}, {"branches": 1, "range_cm-1": [635, 648], "kinetic_energy_percent": {"O": 96}}], "zero_point_energy_meV_per_atom": 64.8, "vibrational_free_energy_meV_per_atom": {"50 K": 65, "100 K": 64, "200 K": 56, "298 K": 41, "600 K": -42, "1000 K": -207}, "vibrational_entropy_J_per_K_mol_atoms": {"50 K": 0.7, "100 K": 3.6, "200 K": 11.2, "298 K": 18.2, "600 K": 33.4, "1000 K": 45.6}, "isochoric_heat_capacity_J_per_K_mol_atoms": {"50 K": 2.0, "100 K": 7.0, "200 K": 15.2, "298 K": 19.4, "600 K": 23.3, "1000 K": 24.3}, "isochoric_specific_heat_at_298_K_J_per_g_K": 0.576, "mean_on_site_force_constant_N_per_m": {"Zn": 152, "Mn": 185, "Fe": 242, "O": 194}, "rms_displacement_along_one_axis_at_298_K_Å": {"Zn": 0.074, "Mn": 0.072, "Fe": 0.068, "O": 0.072}, "rms_displacement_along_one_axis_at_0_K_Å": {"Zn": 0.041, "Mn": 0.041, "Fe": 0.039, "O": 0.053}}, "ground_state": {"method": "r²SCAN+U", "program": "dft", "energy_above_hull_meV_per_atom": 0, "magnetic_order": "ferrimagnetic"}, "notes_on_the_results": {"notes": ["The optical frequencies at Γ are without the shift of the longitudinal modes, which takes none above the highest.", "The zone's boundary is listed only where a wave doubles the cell. The softest mode there has 57% of its kinetic energy on Fe, 23% on O and 10% on Mn, and moves the atoms mostly across the wavevector. Fe moves furthest."]}, "run_times": {"this_property": ["r²SCAN+U single point (14 atoms, 6×6×6 k-mesh, spin-polarised): 24 s on 4 vCPUs (AMD EPYC).", "r²SCAN+U single point, 24 runs (spin-polarised): from 22 s (14 atoms, 6×6×6 k-mesh) to 65 s (28 atoms, 108 k-points) on 16 vCPUs (AMD EPYC), summing to 19 min.", "PBEsol+U single point, 2 runs (14 atoms, spin-polarised): 7 s (4×4×4 k-mesh) and 13 s (6×6×6 k-mesh) on 4 vCPUs.", "PBEsol+U relaxation (14 atoms, 4×4×4 k-mesh, spin-polarised, 5 steps): 19 s on 4 vCPUs (AMD EPYC 7R43).", "PBEsol+U single point with band energies, 2 runs (14 atoms, 6×6×6 k-mesh, spin-polarised): 19 s (bands at 8 k-points) and 30 s (bands at 33 k-points) on 4 vCPUs (Intel Xeon).", "PBEsol+U DFPT permittivity and Born charges with their ground state (14 atoms, 5×5×5 k-mesh, further k-points of its own for the field's response, spin-polarised): 16 s on 16 vCPUs (AMD EPYC).", "phonopy, phonon spectrum and thermal properties from given force constants (14 atoms): 4 s on 4 vCPUs (AMD EPYC).", "phonopy, phonon density of states from given force constants (14 atoms): 2 s on 4 vCPUs (AMD EPYC).", "phonopy, phonon dispersion from given force constants (14 atoms): 2 s on 4 vCPUs (AMD EPYC).", "Together these used 5.4 vCPU-hours."]}}